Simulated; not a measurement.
{"formula": "Al2Mo3O12", "space_group": "P2_1/c", "property": "relaxed structure and ground state", "method": {"name": "PBE+D3", "program": "dft", "in_general": "The crystal is relaxed with density functional theory in a plane-wave PAW code, using PBE+D3, with spin. That is PBE, a GGA functional, with the D3(BJ) correction for dispersion forces. DFT starts from a learned potential's guess (PET-MAD or PET-OMat) where that lies near the starting structure, and from the starting structure too where the guess goes far. A few collinear magnetic orders are tried wherever a moment survives, and the relaxation keeps the starting symmetry unless such an order lowers it. All this is at 0 K, for perfectly ordered crystals, without zero-point energy, spin–orbit coupling or a Hubbard U."}, "caution": "Some of these results are doubtful; see the notes after them.", "values": {"volume_Å3_per_atom": 14.95, "density_g_per_cm3": 3.49, "formation_energy_eV_per_atom": -2.293, "band_gap_eV": 3.81, "least_direct_gap_eV": 3.83, "magnetic_order": "none"}, "structure": {"cell": {"a": 15.459, "b": 9.045, "c": 15.407, "beta": 109.27}, "sites": [["Al", "4e", 0.0473, 0.0402, 0.1754], ["Al", "4e", 0.1848, 0.0264, 0.5665], ["Al", "4e", 0.3184, 0.5346, 0.4374], ["Al", "4e", 0.4178, 0.5181, 0.8111], ["Mo", "4e", 0.0191, 0.7456, 0.0164], ["Mo", "4e", 0.1358, 0.126, 0.7756], ["Mo", "4e", 0.2141, 0.6285, 0.862], ["Mo", "4e", 0.2509, 0.1124, 0.1104], ["Mo", "4e", 0.3842, 0.6145, 0.2342], ["Mo", "4e", 0.4874, 0.2473, 0.4934], ["O", "4e", 0.0015, 0.6086, 0.5852], ["O", "4e", 0.0223, 0.6871, 0.4088], ["O", "4e", 0.0495, 0.5003, 0.2796], ["O", "4e", 0.0718, 0.1181, 0.503], ["O", "4e", 0.0949, 0.1896, 0.2652], ["O", "4e", 0.1231, 0.6537, 0.0735], ["O", "4e", 0.1226, 0.6003, 0.758], ["O", "4e", 0.1438, 0.0731, 0.1242], ["O", "4e", 0.17, 0.0863, 0.6798], ["O", "4e", 0.1948, 0.5344, 0.9544], ["O", "4e", 0.2341, 0.1141, 0.8754], ["O", "4e", 0.228, 0.6792, 0.3829], ["O", "4e", 0.2472, 0.2074, 0.5642], ["O", "4e", 0.2734, 0.5208, 0.5367], ["O", "4e", 0.2961, 0.5638, 0.1327], ["O", "4e", 0.3171, 0.5629, 0.8506], ["O", "4e", 0.3381, 0.1032, 0.2186], ["O", "4e", 0.3615, 0.553, 0.3337], ["O", "4e", 0.3927, 0.69, 0.7366], ["O", "4e", 0.4099, 0.108, 0.9921], ["O", "4e", 0.4032, 0.6835, 0.4995], ["O", "4e", 0.4449, 0.1457, 0.3908], ["O", "4e", 0.4873, 0.5319, 0.2335], ["O", "4e", 0.4993, 0.6331, 0.9095]], "relaxed_in": "PBE+D3", "starting_structure": "a measured one from the Crystallography Open Database", "before_relaxation": {"space_group": "P2_1/c", "cell": {"a": 15.425, "b": 9.044, "c": 15.38, "beta": 109}, "sites": [["Al", "4e", 0.05, 0.046, 0.177], ["Al", "4e", 0.179, 0.029, 0.562], ["Al", "4e", 0.313, 0.526, 0.432], ["Al", "4e", 0.42, 0.521, 0.811], ["Mo", "4e", 0.018, 0.745, 0.0154], ["Mo", "4e", 0.1318, 0.122, 0.7738], ["Mo", "4e", 0.2194, 0.626, 0.8663], ["Mo", "4e", 0.2563, 0.111, 0.113], ["Mo", "4e", 0.3805, 0.618, 0.2335], ["Mo", "4e", 0.4888, 0.247, 0.4923], ["O", "4e", 0.0095, 0.608, 0.5897], ["O", "4e", 0.0155, 0.68, 0.4064], ["O", "4e", 0.046, 0.501, 0.2805], ["O", "4e", 0.0737, 0.128, 0.5022], ["O", "4e", 0.0958, 0.19, 0.2648], ["O", "4e", 0.1197, 0.646, 0.0667], ["O", "4e", 0.1236, 0.599, 0.7616], ["O", "4e", 0.1482, 0.069, 0.1282], ["O", "4e", 0.1676, 0.083, 0.6779], ["O", "4e", 0.2013, 0.528, 0.9563], ["O", "4e", 0.2314, 0.105, 0.8707], ["O", "4e", 0.2307, 0.683, 0.3892], ["O", "4e", 0.2506, 0.208, 0.5708], ["O", "4e", 0.2727, 0.515, 0.5369], ["O", "4e", 0.2946, 0.57, 0.1326], ["O", "4e", 0.3225, 0.557, 0.8495], ["O", "4e", 0.3445, 0.098, 0.2175], ["O", "4e", 0.3562, 0.563, 0.3312], ["O", "4e", 0.397, 0.697, 0.7363], ["O", "4e", 0.4036, 0.115, 0.986], ["O", "4e", 0.4073, 0.673, 0.5047], ["O", "4e", 0.4471, 0.139, 0.3917], ["O", "4e", 0.4817, 0.52, 0.2317], ["O", "4e", 0.498, 0.642, 0.9096]]}}, "measured": ["The calculation began from the structure of COD 1530062 (Harrison et al., Journal of Solid State Chemistry, 1988)."], "notes_on_the_results": {"notes": ["Relaxed Al₂Mo₃O₁₂: space group P2_1/c, 136 atoms in the primitive cell, 14.95 Å³ per atom, 3.49 g/cm³", "Neighbours: Al1, Al2, Al3 and Al4 have 6 O at 1.87 to 1.93 Å [AlO₆ octahedron, angles 87 to 94°]. Mo1, Mo2, Mo3, Mo4, Mo5 and Mo6 have 4 O at 1.76 to 1.78 Å [MoO₄ tetrahedron]. O1, O2, O3, O4, O5, O6, O7, O8, O9, O10, O11, O12, O13, O14, O15, O16, O17, O18, O19, O20, O21, O22, O23 and O24 have 1 Mo at 1.76 to 1.78 Å and 1 Al at 1.87 to 1.93 Å (Mo–O–Al 133 to 169°). The shortest Al–Mo distance is 3.40 Å.", "Formation energy: −2.293 eV per atom, from fcc Al (space group Fm-3m), bcc Mo (space group Im-3m) and O₂ molecules.", "D3's coefficients for Mo aren't steady in this crystal. As its lengths go from 85% to 102%, their change moves D3's energy by 43 meV per atom, by the program s-dftd3. In our tests of HSE06+D3, crystals in which it moved by over 8 meV per atom typically came out 2% larger in volume than in r²SCAN+rVV10, and others 3% smaller. So this cell and its energy may be false.", "Magnetism: no moments survive from a start with parallel spins.", "Band gap (PBE+D3): 3.81 eV, indirect, from Γ to the zone-boundary point k = (0.5, 0.5, −0.5). The least direct gap is 3.83 eV, at Γ. Here k is in the reciprocal axes of the conventional cell."], "on_the_method": {"caveats": ["D3's coefficients for Mo aren't steady in this crystal. As its lengths go from 85% to 102%, their change moves D3's energy by 43 meV per atom, by the program s-dftd3. In our tests of HSE06+D3, crystals in which it moved by over 8 meV per atom typically came out 2% larger in volume than in r²SCAN+rVV10, and others 3% smaller. So this cell and its energy may be false.", "D3's coefficients change steeply with this crystal's size, which may have given it a false cell, energy, modulus or magnetic order."]}}, "run_times": {"this_calculation": ["The learned potential PET-MAD, first guess at the structure, which DFT may not use (136 atoms): 55 s on 4 vCPUs (AMD EPYC).", "PBE+D3 single point, 2 runs (136 atoms): 65 s (9 k-points, spin-polarised) and 66 s (24 k-points) on 16 vCPUs.", "PBE+D3 relaxation (136 atoms, 9 k-points, 6 steps): 59 s on 16 vCPUs (AMD EPYC).", "PBE+D3 single point with band energies, 2 runs (136 atoms, 9 k-points): 1.9 min (bands at 24 k-points) and 2.1 min (bands at 27 k-points) on 16 vCPUs.", "s-dftd3, D3 dispersion energies at several volumes (136 atoms): 1 s on 4 vCPUs (AMD EPYC).", "Together these used 2.0 vCPU-hours."]}}